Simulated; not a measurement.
{"formula": "Ga2SnGeS6", "space_group": "Fdd2", "property": "band gap", "method": {"name": "HSE06, without phonons or spin–orbit coupling, but for the values that name the coupling", "program": "dft", "known_error": "In our tests on 150 semiconductors to which it gave 1 to 4 eV, HSE06 missed the measured gap by 0.3 eV on average, and was up to about 1 eV too narrow in ionic ones."}, "notes": ["The change that spin–orbit coupling makes to the gap is from HSE06 made self-consistent with it."], "structure": {"cell": {"a": 7.167, "b": 45.27, "c": 11.646}, "sites": [["Ga", "16b", 0.0075, 0.1844, 0], ["Ga", "16b", 0.0268, 0.1336, 0.2306], ["Sn", "16b", 0.04, 0.3256, 0.0976], ["Ge", "8a", 0, 0, 0.3129], ["Ge", "8a", 0, 0, 0.8022], ["S", "16b", -0.0021, 0.0397, 0.2031], ["S", "16b", 0.0135, 0.3695, 0.924], ["S", "16b", -0.0049, 0.1441, 0.8933], ["S", "16b", 0.0074, 0.2544, 0.1773], ["S", "16b", 0.0172, 0.0392, 0.6861], ["S", "16b", 0.0923, 0.1809, 0.1857]], "relaxed_in": "r²SCAN+rVV10", "starting_structure": "a calculated one from the Materials Project"}, "values": {"band_gap_eV": 2.19, "gap_type": "direct", "valence_top_at": "Γ", "conduction_bottom_at": "Γ", "least_direct_gap_eV": 2.19, "band_gap_with_spin_orbit_eV": 2.19, "least_direct_gap_with_spin_orbit_eV": 2.19}, "ground_state": {"method": "r²SCAN+rVV10", "program": "dft", "energy_above_hull_meV_per_atom": 48, "band_gap_eV": 1.51, "band_gap_with_spin_orbit_eV": 1.51, "magnetic_order": "none"}, "run_times": {"this_property": ["HSE06 single point with band energies (40 atoms, 9 k-points, bands at 4 k-points): 56 s on 32 vCPUs (AMD EPYC).", "HSE06 single point (40 atoms, 9 k-points): 39 s on 32 vCPUs (AMD EPYC).", "HSE06+SOC single point (40 atoms, 9 k-points): 4.1 min on 32 vCPUs (AMD EPYC).", "Together these used 3.0 vCPU-hours."]}}